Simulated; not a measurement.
{"formula": "SrAu2(SO4)4", "space_group": "Fddd", "property": "elastic stiffness", "method": {"name": "r²SCAN, from the stresses under small strains with the atoms relaxed, at 0 K", "program": "dft", "known_error": "In our tests of r²SCAN on semiconductors and insulators without moments, the bulk modulus was typically 6% from the measured one (167 crystals), and the shear modulus 4%, mostly too high (57)."}, "notes": ["The values leave out spin–orbit coupling.", "The remaining notes are on the crystal's structure and ground state.", "In our tests on compounds of Rh, Ir, Pd, Pt or Au with oxygen or a halogen, the gap in r²SCAN was typically 30 to 50% narrower than HSE06's, which may itself be too wide."], "caution": "Some of these results are doubtful; see the notes after them.", "values": {"bulk_modulus_GPa": null, "shear_modulus_GPa": null, "young_modulus_GPa": null, "poisson_ratio": null, "elastically_stable": null, "elastic_constants_GPa": null, "density_g_per_cm3": 3.86}, "structure": {"origin_choice": 2, "cell": {"a": 9.839, "b": 15.754, "c": 19.2}, "sites": [["Sr", "8a", 0.125, 0.125, 0.125], ["Au", "16d", 0.5, 0.5, 0.5], ["S", "32h", 0.0483, 0.3054, 0.9897], ["O", "32h", 0.0268, 0.3674, 0.7127], ["O", "32h", 0.0734, 0.0134, 0.2127], ["O", "32h", 0.0831, 0.0383, 0.6992], ["O", "32h", 0.1011, 0.3224, 0.3127]], "relaxed_in": "r²SCAN", "starting_structure": "a calculated one from the Materials Cloud three-dimensional crystals database, as copied in the data set Massive Atomic Diversity"}, "ground_state": {"method": "r²SCAN", "program": "dft", "energy_above_hull_meV_per_atom": 0, "magnetic_order": "none"}, "notes_on_the_results": {"notes": ["A strain of about 1% moves atoms by up to 0.18 Å, too far for the stresses to be taken as linear in it, so there are no reliable elastic constants. The crystal is very soft along that motion, or unstable. Atoms of the site O4, counting that element's sites in the structure's order, move furthest, one of them roughly along [10−1], under the strain ε₂ = −1%, ε₅ = +1.5% (x along a and y in the plane of a and b).", "A linear fit to the stresses all the same gives, in GPa, C₁₁ = 91.2, C₁₂ = 27.8, C₁₃ = 15.8, C₂₂ = 57.2, C₂₃ = 28.1, C₃₃ = 35.5, C₄₄ = 16.7, C₅₅ = −2.5, C₆₆ = 18.8 (atoms relaxed under strains of about 1%, x along a and y in the plane of a and b). By those the crystal would be mechanically unstable. These numbers may be far off, and don't count as results."]}, "run_times": {"this_property": ["r²SCAN relaxation in a fixed cell for the elastic constants, 6 runs (46 atoms, 32 k-points): from 53 s (6 steps) to 97 s (8 steps) on 16 vCPUs (AMD EPYC), summing to 7.9 min."]}}